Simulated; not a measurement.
{"formula": "Sc2Zr3Al3", "space_group": "Pm", "property": "Bader charges", "method": {"name": "r²SCAN, with Bader's analysis of the density", "program": "our DFT code", "known_error": "In our tests on over 100 crystals, our DFT code's and VASP's mean charges of an element differed by 0.01 e in the median, and by about 0.3 e at most, in perchlorates, where our DFT code's match a calculation with all the electrons."}, "notes": ["Sites are numbered by element in the order of the structure's list, and are given only where an element's atoms differ by 0.05 e or more.", "A Bader charge is not an oxidation state: in a salt it's usually smaller, and in an alloy it also counts how the atoms share the space.", "Our own script averages the atoms' charges, and gives any maximum of the density on a bond between two like atoms of a non-metal or metalloid to those atoms.", "Electrons between the atoms, as in an electride, count as an atom's unless the density has a maximum there.", "The remaining notes are on the crystal's structure and ground state.", "r²SCAN can give a metal moments that are too large, or that the real one lacks, and can choose the wrong order."], "structure": {"cell": {"a": 5.946, "b": 4.886, "c": 6.021, "beta": 110.35}, "sites": [["Sc", "1a", 0, 0, 0], ["Sc", "1b", 0.2492, 0.5, 0.7594], ["Zr", "1a", 0.4792, 0, 0.4928], ["Zr", "1a", 0.9619, 0, 0.4821], ["Zr", "1b", 0.6924, 0.5, 0.2438], ["Al", "1a", 0.5002, 0, -0.0017], ["Al", "1b", 0.1863, 0.5, 0.2591], ["Al", "1b", 0.7559, 0.5, 0.747]], "relaxed_in": "r²SCAN", "starting_structure": "a calculated one from the Open Quantum Materials Database"}, "values": {"mean_charges_e": {"Sc": 1.29, "Zr": 0.48, "Al": -1.34}, "charges_of_unlike_sites_e": {"Zr1": 0.63, "Zr2": 0.15, "Zr3": 0.66, "Al1": -1.38, "Al2": -1.4, "Al3": -1.24}, "mean_basin_volumes_Å3": {"Sc": 12.8, "Zr": 20.2, "Al": 25.9}}, "ground_state": {"method": "r²SCAN", "program": "our DFT code", "energy_above_hull_meV_per_atom": 98, "magnetic_order": "antiferromagnetic"}, "run_times": {"this_property": ["Our DFT code, r²SCAN single point with Bader charges (16 atoms, 280 k-points, spin-polarised): 1.9 min on 16 vCPUs (AMD EPYC)."]}}